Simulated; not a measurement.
{"formula": "YCu5Al", "space_group": "Pnma", "property": "plasma frequency and Fermi velocity", "method": {"name": "r²SCAN", "program": "The DFT code and BoltzTraP2 26.3.1", "known_error": "In our tests on 28 metals, its plasma frequencies missed the measured ones by 13% in the median and were mostly too high, most of all in the magnets Fe and FeSn, at 1.7 and 2.6 times the measured."}, "notes": ["BoltzTraP2 interpolated the bands from 4332 irreducible k-points. The sums over the Fermi surface are at 300 K, without spin–orbit coupling. The plasma frequency is Drude's, unscreened. All electrons are taken to have one mean free path λ, which isn't calculated. Correlations that make electrons heavier are left out."], "values": {"plasma_frequency_eV": 3.79, "rms_fermi_velocity_1e5_m_per_s": 4.14, "resistivity_times_mean_free_path_1e-16_ohm_m2": 15.3, "lowest_plasma_frequency_eV": 3.5, "highest_plasma_frequency_eV": 4.12, "resistivity_times_mean_free_path_along_best_axis_1e-16_ohm_m2": 12.6, "resistivity_times_mean_free_path_along_worst_axis_1e-16_ohm_m2": 18.1}, "structure": {"cell": {"a": 8.01, "b": 4.928, "c": 10.181}, "sites": [["Y", "4c", 0.2432, 0.25, 0.058], ["Cu", "4c", 0.0937, 0.25, 0.5159], ["Cu", "4c", 0.1825, 0.25, 0.7525], ["Cu", "4c", 0.4389, 0.25, 0.5921], ["Cu", "8d", 0.0658, 0.0054, 0.3065], ["Al", "4c", 0.3539, 0.25, 0.3562]], "relaxed_in": "r²SCAN", "starting_structure": "a calculated one from the Alexandria database"}, "ground_state": {"method": "r²SCAN", "program": "dft", "energy_above_hull_meV_per_atom": 7, "magnetic_order": "none"}, "notes_on_the_results": {"notes": ["The plasma frequency is 4.12 eV along c, 3.71 along a and 3.50 along b, with a root mean square of 3.79. On their own k-mesh, these sums have 0.46 states per eV and atom at the Fermi level.", "The resistivity times λ is 12.6 × 10⁻¹⁶ Ω m² along c, 16.2 along a and 18.1 along b, with a harmonic mean of 15.3."]}, "run_times": {"this_property": ["r²SCAN single point with band energies, 27 runs (28 atoms, 108 k-points): from 26 s (bands at 45 k-points) to 3.2 min (bands at 361 k-points) on 16 vCPUs (Intel Xeon), summing to 60 min.", "BoltzTraP2, band interpolation and Boltzmann transport, 5 runs (28 atoms, 12 bands): from 4 s (45 irreducible k-points) to 22 s (1,610 irreducible k-points) on 4 vCPUs (AMD EPYC), summing to 41 s.", "BoltzTraP2, band interpolation and Boltzmann transport (28 atoms, 12 bands, 4,332 irreducible k-points): 61 s on 32 vCPUs (Intel Xeon).", "Together these used 17 vCPU-hours."]}}